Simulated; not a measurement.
{"formula": "ZrTiCuIn", "space_group": "P4mm", "property": "plasma frequency and Fermi velocity", "method": {"name": "r²SCAN", "program": "The DFT code and BoltzTraP2 26.3.1", "known_error": "In our tests on 28 metals, its plasma frequencies missed the measured ones by 13% in the median and were mostly too high, most of all in the magnets Fe and FeSn, at 1.7 and 2.6 times the measured."}, "notes": ["BoltzTraP2 interpolated the bands from 891 irreducible k-points. The sums over the Fermi surface are at 300 K, without spin–orbit coupling. The plasma frequency is Drude's, unscreened. All electrons are taken to have one mean free path λ, which isn't calculated. Correlations that make electrons heavier are left out.", "These are the figures of the magnetic order that is given, and can change much with that order.", "The remaining notes are on the crystal's structure and ground state.", "r²SCAN can give a metal moments that are too large, or that the real one lacks, and can choose the wrong order."], "values": {"plasma_frequency_eV": 2.48, "rms_fermi_velocity_1e5_m_per_s": 3.01, "resistivity_times_mean_free_path_1e-16_ohm_m2": 25.1, "lowest_plasma_frequency_eV": 1.61, "highest_plasma_frequency_eV": 2.81, "resistivity_times_mean_free_path_along_best_axis_1e-16_ohm_m2": 19.3, "resistivity_times_mean_free_path_along_worst_axis_1e-16_ohm_m2": 64.6}, "structure": {"cell": {"a": 3.142, "c": 7.375}, "sites": [["Zr", "1a", 0, 0, 0], ["Ti", "1a", 0, 0, 0.4337], ["Cu", "1b", 0.5, 0.5, 0.2425], ["In", "1b", 0.5, 0.5, 0.7042]], "relaxed_in": "r²SCAN", "starting_structure": "a calculated one from the Alexandria database"}, "ground_state": {"method": "r²SCAN", "program": "dft", "energy_above_hull_meV_per_atom": 96, "magnetic_order": "antiferromagnetic"}, "notes_on_the_results": {"notes": ["The plasma frequency is 2.81 eV in the ab plane and 1.61 along c, with a root mean square of 2.48. On their own k-mesh, these sums have 0.47 states per eV and atom at the Fermi level.", "The resistivity times λ is 19.3 × 10⁻¹⁶ Ω m² in the ab plane and 64.6 along c, with a harmonic mean of 25.1."]}, "run_times": {"this_property": ["r²SCAN single point with band energies, 8 runs (8 atoms, 1,452 k-points, spin-polarised): from 28 s (bands at 63 k-points) to 97 s (bands at 320 k-points) on 16 vCPUs, summing to 6.1 min.", "BoltzTraP2, band interpolation and Boltzmann transport, 4 runs (8 atoms, 14 bands): from 5 s (63 irreducible k-points) to 10 s (891 irreducible k-points) on 4 vCPUs (AMD EPYC), summing to 26 s.", "Together these used 99 vCPU-minutes."]}}